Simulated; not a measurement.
{"formula": "AgGaOS", "space_group": "P2_1/c", "property": "band gap under pressure", "method": {"name": "r²SCAN, from cells of slightly less and more volume with the shape and atoms relaxed, at 0 K", "program": "dft", "known_error": "In our tests of r²SCAN on nine mostly stiff crystals without moments, the gap's dE/d ln V was on average 1.0 eV from the measured one and its dE/dP 7 meV per GPa, though a soft crystal's error per GPa can be many times that."}, "notes": ["The remaining notes are on the crystal's structure and ground state.", "r²SCAN puts Cu's and Ag's filled d levels too high, so such a compound's gap is typically 0.6 to 1.1 eV too narrow, and can close."], "caution": "Some of these results are doubtful; see the notes after them.", "values": {"gap_slope_with_pressure_meV_per_GPa": 73.9, "gap_slope_with_log_volume_eV": -3.0, "least_direct_gap_slope_with_log_volume_eV": null, "hydrostatic_bulk_modulus_GPa": 40.6}, "structure": {"cell": {"a": 9.218, "b": 5.508, "c": 5.834, "beta": 98.09}, "sites": [["Ag", "4e", 0.0398, 0.2183, 0.3365], ["Ga", "4e", 0.3992, 0.0887, 0.3128], ["O", "4e", 0.4578, 0.1626, 0.6294], ["S", "4e", 0.1906, 0.5384, 0.6181]], "relaxed_in": "r²SCAN", "starting_structure": "a calculated one from the Open Quantum Materials Database"}, "ground_state": {"method": "r²SCAN", "program": "dft", "energy_above_hull_meV_per_atom": 103, "band_gap_eV": 1.26, "magnetic_order": "none"}, "notes_on_the_results": {"notes": ["With 2% less and more volume (steps of 0.02 in ln V), and the shape and atoms relaxed, the pressure changes by +0.84 and −0.78 GPa, which is a bulk modulus of 40.6 GPa. Each 1% of volume changes a by 0.33%, b by 0.46% and c by 0.27%, and the angles too.", "The r²SCAN gap changes by +62 meV when squeezed and by −58 meV when stretched, so dE/d ln V is −3.00 eV and dE/dP is 73.9 meV per GPa.", "The least direct gap changes by +75 meV when squeezed and by −103 meV when stretched. Those make no single slope. The squeezed side alone gives a dE/d ln V of −3.74 eV and the stretched side −5.15, and neither counts as a result.", "A small strain leads to a lower energy, so the structure may be unstable, and these results are for it with its symmetry kept.", "The remaining notes are on the crystal's structure and ground state.", "The crystal's relaxation began in space group P2_1 with 16 atoms in the primitive cell, and ended within 0.03 Å of the higher symmetry of space group P2_1/c.", "Started from a learned potential's guess instead, DFT relaxes the crystal into another form, with space group P2_1/c and 18.66 Å³ per atom, which is 7 meV per atom lower, and which the energy above the hull doesn't count."]}, "run_times": {"this_property": ["r²SCAN relaxation in a fixed cell, 9 runs (16 atoms, 150 k-points): from 17 s (1 step) to 51 s (7 steps) on 16 vCPUs (AMD EPYC), summing to 5.1 min.", "r²SCAN single point with band energies, 3 runs (16 atoms, 36 k-points, bands at 45 k-points): 10 s each on 16 vCPUs (AMD EPYC), summing to 30 s.", "Together these used 90 vCPU-minutes."]}}